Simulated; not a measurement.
{"formula": "NaLa2NpO6", "space_group": "P2_1/c", "property": "electric field gradients and quadrupole couplings", "method": {"name": "r²SCAN+U (U = 1 eV on Np)", "program": "dft", "known_error": "In our tests on 74 crystals, none a known magnet or with a U, 83 quadrupole couplings lay typically 10% from the measured ones, but small ones can be far off, and in four salts with nearly degenerate d orbitals Fe's Mössbauer splittings were mostly 1.6 to 3 times too large."}, "notes": ["The gradients are for atoms at rest. Vzz is the tensor's principal value of largest size. A coupling is the size of eQVzz/h, for the isotope's tabulated quadrupole moment Q (Stone, IAEA, INDC(NDS)-0833, 2021). A site's number counts its element's sites in the structure's order.", "Spin–orbit coupling is left out, which can move the gradients at and beside Np. In our tests it moved some heavy elements' by next to nothing, and Bi's in Bi₂Se₃ by over half.", "The gradients are those of the magnetic state, whose order, uneven filling of the orbitals or slight distortion can give a site a gradient or an asymmetry that the structure's symmetry forbids. Where it makes a site's atoms differ, the largest is given. An NQR line leaves out the hyperfine field of that order, which would split it.", "The remaining notes are on the crystal's structure and ground state.", "The ground state's moments on neptunium are the spins alone, without the orbital moments that spin–orbit coupling brings. The real moments on neptunium, and their order, may be quite different, or they may vanish.", "With spin–orbit coupling a gap in r²SCAN+U is usually too narrow, so it needn't be nearer the real one than the gap without.", "r²SCAN+U can choose the wrong magnetic order, or give one to a crystal that really has none."], "caution": "Some of these results are doubtful; see the notes after them.", "values": {"sites": {"Na": {"Vzz_1e21_V_per_m2": 1.85, "asymmetry": 0.16, "Vzz_axis": "at 88° to its shortest bond (to O)", "isotope": "23Na", "quadrupole_coupling_size_MHz": 4.65, "highest_NQR_line_MHz": 2.34}, "La": {"Vzz_1e21_V_per_m2": 18.8, "asymmetry": 0.47, "isotope": "139La", "quadrupole_coupling_size_MHz": 93.4, "highest_NQR_line_MHz": 19.6}, "Np": {"Vzz_1e21_V_per_m2": null}, "O1": {"Vzz_1e21_V_per_m2": 0.96, "asymmetry": 0.89, "isotope": "17O", "quadrupole_coupling_size_MHz": 0.597, "highest_NQR_line_MHz": 0.161}, "O2": {"Vzz_1e21_V_per_m2": -1.34, "asymmetry": 0.1, "isotope": "17O", "quadrupole_coupling_size_MHz": 0.831, "highest_NQR_line_MHz": 0.249}, "O3": {"Vzz_1e21_V_per_m2": -0.96, "asymmetry": 0.81, "isotope": "17O", "quadrupole_coupling_size_MHz": 0.597, "highest_NQR_line_MHz": 0.163}}}, "structure": {"cell": {"a": 5.841, "b": 6.01, "c": 10.489, "beta": 121.42}, "sites": [["Na", "2a", 0, 0, 0], ["La", "4e", 0.2102, 0.0522, 0.741], ["Np", "2d", 0.5, 0, 0.5], ["O", "4e", 0.1659, 0.1915, 0.4423], ["O", "4e", 0.2007, 0.7251, 0.3976], ["O", "4e", 0.4329, 0.0851, 0.2841]], "relaxed_in": "r²SCAN+U (U = 1 eV on Np)", "starting_structure": "a calculated one from the Alexandria database"}, "ground_state": {"method": "r²SCAN+U", "program": "dft", "energy_above_hull_meV_per_atom": 63, "magnetic_order": "ferromagnetic", "kind_of_order_is_decided_in_this_method": false}, "notes_on_the_results": {"notes": ["In 10²¹ V/m², Vzz comes out as +26.0 (asymmetry 0.57) at Np. That isn't given as a value, since the f shell may be partly filled, and this calculation can't be relied on for which of its orbitals are filled.", "Where the asymmetry is near 1, Vzz's sign and axis say little.", "The remaining notes are on the crystal's structure and ground state.", "The magnetic order is undecided, since the lowest states are too close to rank with confidence.", "The gap depends on the order: in r²SCAN+U and on the same k-points, another state, with opposed spins and no net moment, has a gap that is 0.05 eV wider.", "The electrons with a U may settle in several states, and this is the lowest that a search found in this cell."]}, "run_times": {"this_property": ["r²SCAN+U single point with electric field gradients (20 atoms, 160 k-points, spin-polarised): 55 s on 16 vCPUs (Intel Xeon)."]}}